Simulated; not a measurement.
{"formula": "RhPd", "space_group": "P3m1", "property": "optical response and colour of a metal", "method": {"name": "r²SCAN", "program": "dft", "known_error": "In our tests on 21 metals, its reflectance near 633 nm missed the measured one by 4 percentage points in the median, but by 19 to 28 in copper, TiN and AuAl₂, and in an earlier test by 38 in VN."}, "notes": ["The spectrum is that of independent particles, without local fields or spin–orbit coupling. The free electrons' damping isn't calculated, but taken as 0.1 eV. The transitions between bands are smeared by 0.1 eV, and their lifetimes, which would smooth peaks and dips, are left out.", "A reflectance is a flat surface's at normal incidence, and the colour is that of its mirror reflection in daylight. They and ε are means over polarisations. The film is free-standing and has that mean ε, and the sunlight is AM1.5G. The sphere is far smaller than the wavelength, and a value for a range is a mean over photon energy.", "The lowest plasmon is taken as the first energy at which ε₁ rises through zero with an ε₂ under 2, or under 5 if that zero is sharp. The strongest peak of energy loss can lie far higher. Over 8 eV ε₁ often grazes zero, so the plasmon can be many eV wide, and another zero could have counted. Its energy hasn't been tested against measurement."], "caution": "The crystal's structure or ground state is in some doubt; see the notes after the results.", "values": {"unscreened_plasma_energy_of_free_electrons_eV": 5.99, "least_unscreened_plasma_energy_over_polarisations_eV": 4.88, "polarisation_of_plasmon_and_onset": "across c", "lowest_plasmon_eV": 8.55, "interband_onset_eV": null, "reflectance_percent": {"450 nm": 74, "550 nm": 75, "633 nm": 78, "650 nm": 78}, "permittivity_at_633_nm": {"ε1": -25, "ε2": 26}, "interband_ε2": {"0.5 eV": 208, "0.75 eV": 132, "1 eV": 71, "1.25 eV": 50, "1.5 eV": 38, "2 eV": 25, "3 eV": 13, "5 eV": 4.2}, "plasmonic_quality_−ε1/ε2_at_633_nm": 0.98, "colour_CIELAB": {"L*": 90, "a*": 1, "b*": 1, "C*": 1}, "sunlight_absorbed_by_an_opaque_piece_percent": 20, "daylight_through_a_10_nm_film_percent": 14, "width_of_hyperbolic_range_eV": 0.0, "absorption_of_a_small_sphere_in_water_um2_per_um3": {"400 to 700 nm": 8.5, "700 to 1350 nm": 1.8}, "mean_interband_ε2_from_800_to_2500_nm": 92}, "structure": {"cell": {"a": 2.724, "c": 8.922}, "sites": [["Rh", "1a", 0, 0, 0], ["Rh", "1b", "1/3", "2/3", 0.2364], ["Pd", "1a", 0, 0, 0.4892], ["Pd", "1c", "2/3", "1/3", 0.7484]], "relaxed_in": "r²SCAN", "starting_structure": "a calculated one from the Alexandria database"}, "ground_state": {"method": "r²SCAN", "program": "dft", "energy_above_hull_meV_per_atom": 59, "magnetic_order": "none", "kind_of_order_is_decided_in_this_method": false}, "notes_on_the_results": {"notes": ["The free electrons' plasma energy is 5.99 eV (6.5 across c and 4.9 along c). The plasmon is given for light polarised across c, where the crystal conducts best. With the transitions between bands, the lowest plasmon lies at 8.55 eV, where that polarisation's ε₁ rises through zero and ε₂, with the free electrons' part, is 1.3.", "For light polarised across c, the ε₂ of the transitions between bands is already over 1 at 0.3 eV, the lowest energy that is looked at, so no onset is given. A clear window, in which it stays under 1 just above the plasmon, is looked for only where the plasmon lies under 5 eV.", "At 633 nm, depending on the polarisation, it reflects 76% across c and 81% along c, a contrast of 5 points.", "The absorption of a small sphere of it in water has no strong, clear peak between 0.5 and 5 eV, but rises to 120 μm² per μm³ by 5 eV. The sphere's plasmon needs ε₁ near −3.5 and a small ε₂.", "The remaining notes are on the crystal's structure and ground state.", "Another structure of this formula, one from Alexandria in space group R-3m, lies 16 meV per atom below the crystal.", "The magnetic order is undecided, since the lowest states are too close to rank with confidence."]}, "run_times": {"this_property": ["r²SCAN single point with independent-particle optics (4 atoms, 1,215 k-points, 77 bands, k·p interpolation between the k-points): 85 s on 4 vCPUs (Intel Xeon)."]}}